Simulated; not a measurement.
{"formula": "EuNiAl4Si2", "space_group": "P4/mmm", "property": "magnetic ground state among collinear orders", "method": {"name": "r²SCAN", "program": "dft", "known_error": "On compounds whose moments are Eu's in our tests, it told rightly whether a magnet has a net moment or is an antiferromagnet in 40 of 65, gave a net moment to 25 of the 51 antiferromagnets, and gave moments to all 6 that have no magnetic order. Its competing phases and elements may have used any of our builds. Put on one zero, their energies agreed within 0.13 meV per atom in nine of ten, but about one magnetic run in fifty ended in another state."}, "notes": ["The moments are spins alone, and a site's is that within a sphere whose radius is about 0.4 of its atom's shortest bond.", "The polarisation is averaged over about 0.1 eV.", "Eu's filled 4f levels lie too high, and can add states of one spin at the Fermi level, so the polarisation may be far too large.", "r²SCAN puts Eu's filled 4f levels too high, which narrows the gap of a compound of divalent Eu or closes it, and its volume can be 5% too small.", "r²SCAN can choose the wrong magnetic order in a metal."], "caution": "Some of these results are doubtful; see the notes after them.", "values": {"magnetic_order": "ferromagnetic", "kind_of_order_is_decided_in_this_method": true, "net_moment_μB_per_formula_unit": 6.9, "magnetisation_T": 0.59, "site_moments_μB": {"Eu": 6.77}, "spin_polarisation_at_fermi_level_percent": 22, "list_of_orders": [{"order": "parallel spins", "energy_meV_per_magnetic_atom": 0}, {"order": "spins opposed in none of the Eu–Eu pairs at 4.13 Å and all at 8.05 Å", "energy_meV_per_magnetic_atom": 6.2}, {"order": "spins opposed in half of the Eu–Eu pairs at 4.13 Å and all at 8.05 Å", "energy_meV_per_magnetic_atom": 8.0}, {"order": "spins opposed in half of the Eu–Eu pairs at 4.13 Å and none at 8.05 Å", "energy_meV_per_magnetic_atom": 8.0}, {"order": "spins opposed in all of the Eu–Eu pairs at 4.13 Å and all at 8.05 Å", "energy_meV_per_magnetic_atom": 12.0}]}, "structure": {"cell": {"a": 4.131, "c": 8.046}, "sites": [["Eu", "1a", 0, 0, 0], ["Ni", "1b", 0, 0, 0.5], ["Al", "4i", 0, 0.5, 0.3369], ["Si", "2h", 0.5, 0.5, 0.1459]], "relaxed_in": "r²SCAN", "starting_structure": "a calculated one, made by putting other elements into a structure from the Materials Project or the Crystallography Open Database and relaxing it with the learned potential PET-OMat"}, "ground_state": {"method": "r²SCAN", "program": "dft", "energy_above_hull_meV_per_atom": 0}, "notes_on_the_results": {"notes": ["By their coarse meshes of k-points, the list's energies can be several meV off.", "This is the lowest state found from seven collinear starts. The list's distances and energies, per Eu, are from rougher runs with fewer k-points, on the structure relaxed from parallel spins. With the full k-points, and relaxed only where that promised a gain, the best other state lies 7.1 meV per Eu higher. The list leaves out further states, from +9.9 up."]}}